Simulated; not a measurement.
{"formula": "CsB3O3F2(OH)2", "space_group": "P2_1/c", "property": "band gap", "method": {"name": "HSE06, without phonons or spin–orbit coupling, but for the values that name the coupling", "program": "dft"}, "structure": {"cell": {"a": 7.523, "b": 5.866, "c": 15.532, "beta": 99.46}, "sites": [["Cs", "4e", 0.0872, 0.2129, 0.1157], ["H", "4e", 0.3394, 0.5449, 0.4846], ["H", "4e", 0.3606, 0.616, 0.2903], ["B", "4e", 0.2269, 0.222, 0.3686], ["B", "4e", 0.4295, 0.5846, 0.8411], ["B", "4e", 0.4504, 0.723, 0.0666], ["O", "4e", 0.261, 0.005, 0.331], ["O", "4e", 0.3054, 0.6795, 0.5163], ["O", "4e", 0.3795, 0.1922, 0.9301], ["O", "4e", 0.423, 0.5296, 0.1131], ["O", "4e", 0.4669, 0.7072, 0.3092], ["F", "4e", 0.0755, 0.2077, 0.4114], ["F", "4e", 0.1822, 0.1104, 0.8008]], "relaxed_in": "r²SCAN", "starting_structure": "a measured one from the Crystallography Open Database"}, "values": {"band_gap_eV": 7.98, "gap_type": "direct", "valence_top_at": "Γ", "conduction_bottom_at": "Γ", "least_direct_gap_eV": 7.98, "band_gap_with_spin_orbit_eV": 7.98}, "ground_state": {"method": "r²SCAN", "program": "dft", "energy_above_hull_meV_per_atom": 0, "band_gap_eV": 6.84, "magnetic_order": "none"}, "notes_on_the_results": {"notes": ["Spin–orbit coupling doesn't change the gap in r²SCAN on this structure, and so is taken not to change HSE06's."], "on_the_method": {"known_error": "In our tests on 19 crystals other than halides to which it gave over 6 eV, HSE06 missed the measured gap, mostly an edge of absorption, by 0.65 eV on average, and was usually too narrow."}}, "run_times": {"this_property": ["HSE06 single point with band energies (52 atoms, 8 k-points, bands at 4 k-points): 34 s on 16 vCPUs (AMD EPYC).", "r²SCAN+SOC single point with band energies (52 atoms, 18 k-points, with a search for the band edges over many further k-points): 40 s on 16 vCPUs (AMD EPYC).", "Together these used 20 vCPU-minutes.", "Of these, the runs added for a study of the band edges with spin–orbit coupling (methods run: r²SCAN+SOC) used 11 vCPU-minutes.", "A calculation may also rest on runs that weren't added for it."]}}